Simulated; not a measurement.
{"formula": "SrDy2CuO5", "space_group": "Pnma", "property": "magnetic ground state among collinear orders", "method": {"name": "r²SCAN", "program": "our DFT code", "known_error": "On insulators without a U in our tests, it told rightly whether a magnet has a net moment or is an antiferromagnet in 124 of 135, missed measured ordered moments by 0.4 μB on average, and gave an order to 9 of 22 that really have none. Its competing phases and elements may have used any of our builds. Put on one zero, their energies agreed within 0.13 meV per atom in nine of ten, but about one magnetic run in fifty ended in another state."}, "notes": ["The moments are spins alone, and a site's is that within a sphere whose radius is about 0.4 of its atom's shortest bond.", "A label such as O2 counts that element's sites, in the structure's order.", "Dy is calculated as trivalent, with its 4f electrons held in the core, so their moment and levels are left out. Its PAW file is pslibrary's, regenerated with an added f projector that was set by agreement with VASP."], "caution": "Some of these results are doubtful; see the notes after them.", "values": {"magnetic_order_without_4f_moments": "antiferromagnetic", "kind_of_order_is_decided_in_this_method": true, "net_moment_without_4f_moments_μB_per_formula_unit": 0.0, "site_moments_without_4f_moments_μB": {"Cu": [0.63, -0.63], "O2": [0.08, -0.08], "O3": [0.09, -0.09]}, "list_of_orders": [{"order": "the ground state's order (spins opposed in half of the Cu–Cu pairs at 4.98 Å, half at 5.71 Å, none at 6.01 Å and all at 7.09 Å)", "energy_meV_per_magnetic_atom": -10.7}, {"order": "spins opposed in half of the Cu–Cu pairs at 4.98 Å, half at 5.71 Å, none at 6.01 Å and none at 7.09 Å", "energy_meV_per_magnetic_atom": -10.7}, {"order": "spins opposed in none of the Cu–Cu pairs at 4.98 Å, all at 5.71 Å, all at 6.01 Å and none at 7.09 Å", "energy_meV_per_magnetic_atom": -10.1}, {"order": "spins opposed in all of the Cu–Cu pairs at 4.98 Å, none at 5.71 Å, all at 6.01 Å and none at 7.09 Å", "energy_meV_per_magnetic_atom": -8.7}, {"order": "parallel spins", "energy_meV_per_magnetic_atom": 0}]}, "structure": {"cell": {"a": 11.986, "b": 5.598, "c": 7.086}, "sites": [["Sr", "4c", 0.0875, 0.25, 0.081], ["Dy", "4c", 0.2127, 0.25, 0.6148], ["Dy", "4c", 0.4264, 0.25, 0.8951], ["Cu", "4c", 0.3373, 0.25, 0.2812], ["O", "4c", 0.4048, 0.25, 0.5732], ["O", "8d", 0.0665, 0.5086, 0.6672], ["O", "8d", 0.224, 0.0069, 0.3493]], "relaxed_in": "r²SCAN", "starting_structure": "a measured one from the Crystallography Open Database"}, "ground_state": {"method": "r²SCAN", "program": "our DFT code", "energy_above_hull_meV_per_atom": 29}, "notes_on_the_results": {"notes": ["By their coarse meshes of k-points, the list's energies can be several meV off.", "Spins are opposed in half of the Cu–Cu pairs at 4.98 Å and in all at 5.60 Å. The spins form alternating (011) layers, 4.4 Å apart.", "This is the lowest state found from 14 collinear starts. The list's distances and energies, per Cu, are from rougher runs with fewer k-points, on the structure relaxed from parallel spins. With the full k-points, and relaxed only where that promised a gain, this state lies 10.8 meV per Cu below parallel spins. Relaxing this order promised next to no gain, so its structure is the one to which the parallel start relaxed. The list leaves out further states, from −6.4 up.", "Without a U, the gap in r²SCAN of a compound with moments on an open d shell can be several times too narrow."]}}